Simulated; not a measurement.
{"formula": "Sc6Cu2Ag", "space_group": "Immm", "property": "plasma frequency and Fermi velocity", "method": {"name": "r²SCAN", "program": "The DFT code and BoltzTraP2 26.3.1", "known_error": "In our tests on 28 metals, its plasma frequencies missed the measured ones by 13% in the median and were mostly too high, most of all in the magnets Fe and FeSn, at 1.7 and 2.6 times the measured."}, "notes": ["BoltzTraP2 interpolated the bands from 1718 irreducible k-points. The sums over the Fermi surface are at 300 K, without spin–orbit coupling. The plasma frequency is Drude's, unscreened. All electrons are taken to have one mean free path λ, which isn't calculated. Correlations that make electrons heavier are left out.", "These are the figures of the magnetic order that is given, and can change much with that order."], "caution": "The crystal's structure or ground state is in some doubt; see the notes after the results.", "structure": {"cell": {"a": 8.872, "b": 9.025, "c": 9.203}, "sites": [["Sc", "8l", 0, 0.2148, 0.1761], ["Sc", "8m", 0.2959, 0, 0.24], ["Sc", "8n", 0.3157, 0.2789, 0], ["Cu", "4e", 0.1388, 0, 0], ["Cu", "4i", 0, 0, 0.3716], ["Ag", "2b", 0, 0.5, 0.5], ["Ag", "2d", 0.5, 0, 0.5]], "relaxed_in": "r²SCAN", "starting_structure": "a calculated one from the Alexandria database"}, "values": {"plasma_frequency_eV": 1.69, "rms_fermi_velocity_1e5_m_per_s": 1.48, "resistivity_times_mean_free_path_1e-16_ohm_m2": 27.8, "lowest_plasma_frequency_eV": 1.49, "highest_plasma_frequency_eV": 1.92, "resistivity_times_mean_free_path_along_best_axis_1e-16_ohm_m2": 22.1, "resistivity_times_mean_free_path_along_worst_axis_1e-16_ohm_m2": 33.4, "spin_polarisation_of_current_percent": -4}, "ground_state": {"method": "r²SCAN", "program": "dft", "energy_above_hull_meV_per_atom": 42, "magnetic_order": "ferromagnetic", "kind_of_order_is_decided_in_this_method": false}, "notes_on_the_results": {"notes": ["The plasma frequency is 1.92 eV along b, 1.65 along a and 1.49 along c, with a root mean square of 1.69.", "The resistivity times λ is 22.1 × 10⁻¹⁶ Ω m² along b, 30.3 along a and 33.4 along c, with a harmonic mean of 27.8.", "The mean plasma frequency is 1.18 eV for the majority spin and 1.22 eV for the minority spin, which add in squares. In these sums the two spins have 0.50 and 0.52 states per eV and atom, with root-mean-square velocities of 1.47 and 1.50 × 10⁵ m/s. With one relaxation time, the current's spin polarisation is 4%, in favour of the minority spin.", "The remaining notes are on the crystal's structure and ground state.", "The magnetic order is undecided, since the lowest states are too close to rank with confidence. DFT often gives a metal weak moments that the real one lacks, so this one's may not be real."]}, "run_times": {"this_property": ["r²SCAN single point with band energies, 13 runs (18 atoms, 256 k-points, spin-polarised): from 75 s (bands at 430 k-points) to 4.0 min (bands at 320 k-points) on 16 vCPUs, summing to 25 min.", "BoltzTraP2, band interpolation and Boltzmann transport, 5 runs (18 atoms): from 6 s (23 bands, 46 irreducible k-points) to 27 s (24 bands, 1,718 irreducible k-points) on 4 vCPUs (AMD EPYC), summing to 61 s.", "Together these used 6.8 vCPU-hours."]}}